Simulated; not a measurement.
{"formula": "BiMoO4", "space_group": "Pnc2", "property": "phonon spectrum", "method": {"name": "harmonic phonons by finite displacements in r²SCAN+U", "program": "Our DFT code for the forces and phonopy 4.13 for the dynamical matrices, with our own scripts for the force constants, their interpolation and the sums", "known_error": "In our tests of r²SCAN, 11 of 136 crystals with a measured structure had an imaginary mode, and in 7 crystals whose lowest mode was at 20i to 73i cm⁻¹, VASP's lay within 9 cm⁻¹ of it. Those tests had phonopy's usual interpolation, and not this one, which hasn't been tested against measurement. It's least sure for the softest sound waves, which it can make too stiff or too soft, above all in layers, chains or molecules."}, "notes": ["The force constants are from frozen waves at 8 distinct wavevectors, on a superlattice that is at least 10 Å across.", "Its magnetic state has less symmetry than its space group, as has any distortion that comes with it, which can split modes, and where it makes two kinds of one named point, the softer is listed.", "The LO–TO splitting is from Born charges and ε∞ found by perturbation theory in our DFT code with PBEsol+U, on the crystal as relaxed in PBEsol+U, with a U of 4.38 eV on Mo, so the longitudinal modes and the highest frequency are less sure than the rest.", "The optical frequencies at Γ are without the shift of the longitudinal modes.", "The zone's boundary is listed only where a wave doubles the cell.", "A negative frequency is an imaginary one.", "Wavevectors q are in the reciprocal axes of the conventional cell.", "The vibrations are calculated without spin–orbit coupling, which can shift them with such heavy atoms.", "The remaining notes are on the crystal's structure and ground state.", "The gap in r²SCAN+U may be too narrow, but a U on Mo or W can also open a gap in a crystal that is really a metal.", "r²SCAN+U can choose the wrong magnetic order, or give one to a crystal that really has none.", "A U can give moments to a compound with one d electron that really has none, as it does the metal SrVO₃, and VO₂, whose ions really pair."], "caution": "Some of these results are doubtful; see the notes after them.", "values": {"has_imaginary_modes": true, "most_imaginary_frequency_cm-1": -28, "most_imaginary_at": "q = (1/2, 0, 0)", "highest_frequency_cm-1": 812, "optical_frequencies_at_gamma_cm-1": [38, 63, 87, 100, 105, 131, 133, 160, 168, 170, 185, 211, 235, 250, 271, 280, 308, 322, 327, 345, 386, 392, 396, 403, 489, 528, 538, 550, 584, 590, 634, 764, 768], "highest_longitudinal_frequency_at_gamma_cm-1": 773, "frequencies_at_zone_boundary_cm-1": {"q = (1/2, 0, 0)": [-28, 55, 79, 80, 88, 90, 99, 128, 145, 160, 163, 169, 172, 214, 221, 224, 248, 251, 282, 330, 347, 355, 360, 363, 369, 398, 405, 456, 504, 534, 599, 603, 607, 736, 780, 812], "q = (0, 1/2, 1/2)": [24, 24, 68, 68, 107, 107, 126, 126, 148, 148, 157, 157, 179, 179, 224, 224, 285, 285, 310, 310, 341, 341, 369, 369, 400, 400, 421, 421, 497, 497, 596, 596, 695, 695, 764, 764], "q = (0, 0, 1/2)": [26, 26, 70, 70, 82, 82, 107, 107, 147, 147, 154, 154, 200, 200, 218, 218, 263, 263, 307, 307, 327, 327, 373, 373, 399, 399, 449, 449, 556, 556, 603, 603, 633, 633, 765, 765], "q = (1/2, 1/2, 1/2)": [27, 27, 74, 74, 98, 98, 110, 110, 130, 130, 150, 150, 181, 181, 240, 240, 260, 260, 285, 285, 340, 340, 385, 385, 405, 405, 410, 410, 562, 562, 567, 567, 669, 669, 770, 770], "q = (1/2, 1/2, 0)": [40, 41, 67, 68, 92, 92, 114, 115, 131, 133, 164, 167, 201, 204, 218, 221, 250, 256, 285, 288, 337, 338, 358, 359, 402, 404, 420, 422, 546, 549, 591, 591, 670, 673, 772, 772], "q = (1/2, 0, 1/2)": [45, 45, 80, 80, 104, 104, 134, 134, 145, 145, 170, 170, 187, 187, 241, 241, 249, 249, 292, 292, 351, 351, 356, 356, 393, 393, 418, 418, 554, 554, 570, 570, 706, 706, 762, 762], "q = (0, 1/2, 0)": [48, 50, 68, 68, 97, 98, 121, 123, 134, 137, 156, 158, 205, 205, 223, 223, 270, 270, 288, 290, 353, 354, 378, 378, 400, 400, 413, 415, 551, 554, 602, 602, 672, 674, 760, 764]}, "dispersion_cm-1": {"(ζ, 0, 0)": {"ζ = 0": [0, 0, 0, 38, 70, 87, 100, 105, 131, 158, 168, 168, 171, 211, 235, 236, 266, 272, 280, 308, 325, 327, 345, 386, 392, 396, 403, 489, 528, 538, 574, 584, 634, 764, 764, 768], "ζ = 1/4*": [12, 34, 56, 70, 87, 98, 99, 116, 135, 137, 168, 168, 174, 214, 231, 234, 258, 275, 275, 315, 329, 334, 354, 375, 388, 399, 403, 473, 516, 536, 587, 593, 619, 744, 773, 796], "ζ = 1/2": [-28, 55, 79, 80, 88, 90, 99, 128, 145, 160, 163, 169, 172, 214, 221, 224, 248, 251, 282, 330, 347, 355, 360, 363, 369, 398, 405, 456, 504, 534, 599, 603, 607, 736, 780, 812]}, "(0, ζ, 0)": {"ζ = 0": [0, 0, 0, 61, 63, 87, 102, 105, 133, 160, 165, 168, 170, 185, 220, 235, 250, 271, 282, 322, 327, 345, 386, 387, 396, 403, 419, 489, 528, 550, 584, 590, 605, 705, 764, 768], "ζ = 1/4*": [32, 40, 58, 71, 72, 98, 100, 117, 133, 145, 161, 166, 187, 202, 217, 230, 261, 269, 288, 300, 343, 353, 374, 390, 400, 403, 418, 441, 533, 572, 596, 604, 609, 700, 762, 766], "ζ = 1/2": [48, 50, 68, 68, 97, 98, 121, 123, 134, 137, 156, 158, 205, 205, 223, 223, 270, 270, 288, 290, 353, 354, 378, 378, 400, 400, 413, 415, 551, 554, 602, 602, 672, 674, 760, 764]}, "(0, 0, ζ)": {"ζ = 0": [0, 0, 0, 38, 63, 89, 100, 105, 131, 133, 161, 168, 185, 195, 211, 235, 251, 280, 289, 308, 322, 327, 386, 392, 396, 403, 447, 489, 538, 550, 584, 590, 634, 635, 764, 773], "ζ = 1/4*": [23, 23, 48, 56, 67, 99, 104, 109, 129, 139, 158, 162, 191, 205, 213, 227, 248, 281, 295, 311, 319, 327, 377, 386, 396, 404, 446, 468, 543, 558, 590, 607, 624, 637, 763, 771], "ζ = 1/2": [26, 26, 70, 70, 82, 82, 107, 107, 147, 147, 154, 154, 200, 200, 218, 218, 263, 263, 307, 307, 327, 327, 373, 373, 399, 399, 449, 449, 556, 556, 603, 603, 633, 633, 765, 765]}}, "density_of_states": {"bin_width_cm-1": 50, "percent_of_modes": [5, 10, 13, 9, 8, 9, 6, 10, 7, 0, 4, 6, 3, 3, 2, 5, 0], "percent_imaginary": 0.2}, "mean_frequency_cm-1": null, "zero_point_energy_meV_per_atom": null, "vibrational_entropy_J_per_K_mol_atoms": null, "isochoric_heat_capacity_J_per_K_mol_atoms": null}, "structure": {"cell": {"a": 5.202, "b": 5.437, "c": 5.565}, "sites": [["Bi", "2a", 0, 0, 0], ["Mo", "2b", 0.5, 0, 0.442], ["O", "4c", 0.2126, 0.1602, 0.3287], ["O", "4c", 0.3231, 0.7165, 0.1565]], "relaxed_in": "r²SCAN+U (U = 2.7 eV on Mo)", "starting_structure": "a calculated one from the Alexandria database"}, "ground_state": {"method": "r²SCAN+U", "program": "our DFT code", "energy_above_hull_meV_per_atom": 75, "magnetic_order": "antiferromagnetic"}, "notes_on_the_results": {"notes": ["For the interpolation, each force constant, apart from the dipoles' part, which is summed by Ewald's method, is shared among its pair's periodic images, with weights that fall as the seventh power of their distance, and the shares are then adjusted to meet Born and Huang's conditions of rotational invariance and zero stress. That leaves the modes at the superlattice's own wavevectors as they were calculated.", "There are imaginary modes at 1 of the 8 wavevectors that were calculated. The lowest calculated mode is 28i cm⁻¹ at q = (1/2, 0, 0). It has 91% of its kinetic energy on Bi. Bi moves furthest. So the crystal would distort at 0 K, unless zero-point motion prevents it. Heat can make such a structure stable, which harmonic phonons can't show.", "The sums over the modes don't count as values, since they need every mode to be real. With every imaginary mode, which is 0.2% of all, taken as a real one of the same size, the sums over the zone give a mean frequency of 317 cm⁻¹, a zero-point energy of 59.0 meV per atom, and at 298 K an entropy of 24.2 and a heat capacity of 19.9 J/(K·mol of atoms). The lowest gap in the spectrum runs from 489 to 497 cm⁻¹.", "The forces are those of its calculated antiferromagnetic order at 0 K.", "The dispersion's lines are in the reciprocal axes of the conventional cell, and run from Γ up to the wave that doubles the primitive cell. A point with * is interpolated, which is least sure for the lowest branches, and can make a real mode imaginary, or an imaginary one real. At ζ = 0 the longitudinal modes have their shift for that direction. The moments make some equivalent directions unlike. Each line is only one of those, and its indices don't say which.", "The remaining notes are on the crystal's structure and ground state.", "In its magnetic order, a distortion strains the crystal by up to 0.2% and shifts atoms by up to 0.01 Å, which is averaged out in the structure that is given."]}, "run_times": {"this_property": ["Our DFT code, r²SCAN+U single point, 163 runs (spin-polarised): from 38 s (24 atoms, 192 k-points) to 3.7 min (48 atoms, 96 k-points) on 16 vCPUs (AMD EPYC), summing to 5.7 h.", "Our DFT code, PBEsol+U single point, 4 runs (24 atoms, spin-polarised): from 13 s (16 k-points, light settings) to 26 s (36 k-points) on 4 vCPUs (AMD EPYC), summing to 75 s.", "Our DFT code, PBEsol+U single point (24 atoms, 128 k-points, spin-polarised): 31 s on 16 vCPUs (AMD EPYC).", "Our DFT code, PBEsol+U search for the lowest filling of the orbitals, 2 runs (24 atoms, 8 k-points, spin-polarised, light settings): 18 to 72 s each on 4 vCPUs (AMD EPYC).", "Our DFT code, PBEsol+U relaxation (24 atoms, 64 k-points, spin-polarised, 7 steps): 31 s on 16 vCPUs (AMD EPYC).", "Our DFT code, PBEsol+U single point with band energies, 2 runs (24 atoms, 128 k-points, spin-polarised): 27 s (bands at 30 k-points) and 63 s (bands at 149 k-points) on 16 vCPUs (AMD EPYC).", "Our DFT code, PBEsol+U DFPT permittivity and Born charges with their ground state (24 atoms, 72 k-points, further k-points of its own for the field's response, spin-polarised): 63 s on 16 vCPUs (AMD EPYC).", "phonopy, phonon spectrum and thermal properties from given force constants (12 atoms): 8 s on 4 vCPUs (Intel Xeon).", "phonopy, phonon spectrum and thermal properties from given force constants (12 atoms): 26 s on 1 vCPU (Intel Xeon).", "phonopy, phonon density of states from given force constants (12 atoms): 9 s on 1 vCPU (Intel Xeon).", "phonopy, phonon dispersion from given force constants (12 atoms): 1 s on 1 vCPU (Intel Xeon).", "Together these used 92 vCPU-hours."]}}